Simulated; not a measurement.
{"formula": "K2NaCeF8", "space_group": "I-4m2", "property": "magnetic ordering temperature, exchange couplings and magnons", "method": {"name": "r²SCAN linear response, with a classical Monte Carlo", "program": "The DFT code and UppASD 6.0.2"}, "notes": ["These values belong to the calculated collinear order, which may well not be the real one, and another order would have others.", "The spins are turned slightly, with all the electrons free to relax, and the energy is mapped on E = −Σ J e·e over pairs of unit vectors, so a positive J favours parallel spins.", "The Curie–Weiss temperature is much rougher than an ordering temperature, and can have the wrong sign where couplings compete.", "A coupling's neighbours are the number of such pairs that an atom of its first site has, on average.", "The remaining notes are on the crystal's structure and ground state.", "r²SCAN leaves the 4f electron of trivalent Ce at the Fermi level, which can make an insulator a metal. A partly filled 4f shell has several states in r²SCAN, and a calculation can end in one that is up to 0.1 eV per atom above the lowest.", "Without a U, r²SCAN can turn an insulating oxide or halide with moments into a metal.", "r²SCAN can give a metal moments that are too large, or that the real one lacks, and can choose the wrong order."], "caution": "Some of these results are doubtful; see the notes after them.", "structure": {"cell": {"a": 5.945, "c": 10.992}, "sites": [["K", "2a", 0, 0, 0], ["K", "2c", 0, 0.5, 0.25], ["Na", "2b", 0, 0, 0.5], ["Ce", "2d", 0, 0.5, 0.75], ["F", "16j", 0.2131, 0.2692, 0.6329]], "relaxed_in": "r²SCAN", "starting_structure": "a calculated one from the Alexandria database"}, "values": {"curie_temperature_K": 46, "mean_field_temperature_K": 129, "curie_weiss_temperature_K": 129, "model_keeps_the_order": true, "magnon_bandwidth_meV": 1160, "spin_wave_stiffness_meV_Å2": 234, "exchange_stiffness_pJ_per_m": 0.48, "mean_spins_with_what_they_induce_μB": {"F": 0.13}, "chief_couplings": [{"pair": "F–F", "distance_Å": 2.53, "neighbours": 1, "J_meV": 11.5}, {"pair": "F–F", "distance_Å": 2.58, "neighbours": 1, "J_meV": 17.3}, {"pair": "F–F", "distance_Å": 2.74, "neighbours": 1, "J_meV": 4.8}, {"pair": "F–F", "distance_Å": 2.96, "neighbours": 1, "J_meV": 3.1}, {"pair": "F–F", "distance_Å": 3.2, "neighbours": 1, "J_meV": 0.12}, {"pair": "F–F", "distance_Å": 3.41, "neighbours": 1, "J_meV": 0.4}, {"pair": "F–F", "distance_Å": 3.69, "neighbours": 2, "J_meV": -0.9}, {"pair": "F–F", "distance_Å": 3.73, "neighbours": 1, "J_meV": -0.9}, {"pair": "F–F", "distance_Å": 4.11, "neighbours": 2, "J_meV": -0.5}]}, "ground_state": {"method": "r²SCAN", "program": "dft", "energy_above_hull_meV_per_atom": 78, "magnetic_order": "ferromagnetic"}, "notes_on_the_results": {"notes": ["No d or f shell in it has a moment of over 0.25 μB, so the model takes the atoms with the largest moments for its spins. Such moments needn't act as rigid spins, so its temperatures may be far off.", "An oxide or a halide without a gap is often a false metal, whose couplings can be far from the real crystal's.", "In this calculation it is a metal.", "All of one atom's couplings add up to: F +33.3 meV. The model fades them out between 12 and 24 Å, and each sum is of the faded ones, though the chief couplings are given whole.", "In the model this order is stable against every small turn, so no spiral, canting or other order lies lower.", "Moments this small change their size as they turn, which the model leaves out, so the temperatures may be wrong by a factor of two or more.", "The magnons are from linear spin-wave theory without anisotropy. Their stiffness is the geometric mean of three principal values that run from 150 to 540 meV Å². The higher magnons would be broadened by the electrons' spin flips. The model holds these small moments at a fixed size, so its magnons may be far off.", "The response is on a k-mesh of 432 points, with a smearing of 0.1 eV.", "A metal's distant couplings converge slowly. In our test on 142 metals of up to 16 atoms, by the force theorem, a k-mesh 1.5 times as fine, with the couplings faded out by 36 Å, changed the mean-field temperature by a median 1%. It changed those stiffnesses and magnon speeds that we would give as values by a median 3%, and one in ten by over 14%, and it reversed the order's stability against small turns in 9 of the metals.", "The remaining notes are on the crystal's structure and ground state.", "The ground state's Fermi level lies about 0.2 eV below a gap of about 2.8 eV, with 1 hole between them for every 12 atoms."]}, "run_times": {"this_property": ["r²SCAN single point (12 atoms, 75 k-points, spin-polarised, light settings): 17 s on 4 vCPUs (Intel Xeon).", "r²SCAN single point with exchange couplings (12 atoms, 432 k-points, spin-polarised): 7.8 min on 8 vCPUs (Intel Xeon).", "UppASD, classical Heisenberg Monte Carlo temperature scan with the model's ground state and spin waves (8 spins and 9,496 couplings per cell, supercells of some thousands of spins): 6.5 min on 4 vCPUs (AMD EPYC).", "Together these used 89 vCPU-minutes."]}}